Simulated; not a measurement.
{"material": "amorphous SiO₂/largely crystalline HfO₂ with an oxide layer of 75% Pr and 25% Zr", "family": "dipole layers between amorphous silica and largely crystalline hafnia", "design": {"dopant": "Zr", "codopant": "Pr", "share": 75}, "added_cations_1e14_per_cm2": {"Pr": 5.44, "Zr": 1.81}, "method": "Learned potentials made this structure. NEP89 quenched the two films, and PET-MAD relaxed them, and then, with every mass set to 25 u, melted the middle of the stack at 5000 K, held it at 3200 K for 4.5 ps, cooled it to 1400 K in 9 ps and then to 100 K, and relaxed it. r²SCAN in our DFT code at 500 eV (PAW, Γ point, dipole correction) then relaxed it for up to 12 steps, towards 0.12 eV/Å. Atoms tagged 0 stayed where the potentials put them, and those tagged 2 moved as one body. The undoped stacks' and crystalline oxides' values were calculated beforehand in our DFT code, with the same PAW files. A threshold shift is the vacuum step of a blank, which is the same stack with a layer of HfO₂, less this stack's. The learned potential is poor for open 4f shells, so it melted La in place of Pr, and only the DFT relaxation tells the two apart. There Pr is trivalent, with its 4f electrons held in the core, so their levels are left out of the gap.", "check_against_measurements": "This method missed its check: for six elements, differences between mean shifts were 0.32 V off, where 0.25 was allowed and predicting no change gives 0.44. That supports a large change's direction, and not its size. The other quantities are unchecked. No measured shift was compared for Pr. No measured shift was compared for Zr.", "limits": "There is no silicon channel, gate metal or fixed charge, and the layer was put at the interface by hand. The potentials have no explicit long-range electrostatics. PET-MAD's energies favour large dipoles more than r²SCAN's do, so it probably exaggerates differences between layers. The slab's free faces can set its gap. The melt's height is fixed by an assumed volume for each oxide, which the added thickness mostly repeats.", "note": "This is one small glass. Its step scatters from glass to glass by 0.6 to 1.2 V, depending on the layer, so only the mean of many is a prediction. A state's shares are as our DFT code divides it among the atoms, and another division would give other shares.", "caution": "Some of these results are doubtful; see the notes after them.", "zero_of_the_shifts": "The blank only adds HfO₂ to HfO₂, which should shift nothing, yet its vacuum step lies 0.26 ± 0.05 V from that of the stack with no layer, for an unknown cause. So the zero of these shifts is unsure by about that much, and those from the blank were mostly more negative than the measured ones.", "threshold_shift_of_all_cells_V": {"mean": -0.411, "standard_error": 0.062, "cells": 128, "mean_from_the_stack_with_no_layer": -0.146}, "r2SCAN": {"vacuum_step_hafnia_less_silica_eV": -1.985, "slab_gap_eV": 3.461, "highest_filled_state_shares": {"Si": 0.0, "O": 0.94, "Hf": 0.02, "Pr": 0.02, "Zr": 0.01}, "lowest_empty_state_shares": {"Si": 0.0, "O": 0.41, "Hf": 0.58, "Pr": 0.0, "Zr": 0.0}, "threshold_shift_V": 0.737, "largest_force_left_eV_per_angstrom": 0.075, "dopants": {"Pr": {"effective_coordination_number": 5.77, "oxygen_bond_angstrom": 2.442, "share_of_its_oxygens_on_Si": 0.32, "share_of_its_oxygens_on_Hf": 0.64}, "Zr": {"effective_coordination_number": 5.12, "oxygen_bond_angstrom": 2.05, "share_of_its_oxygens_on_Si": 0.18, "share_of_its_oxygens_on_Hf": 0.55}}, "Si_O_Si_bridges": 43, "oxygens_on_one_Si": 10, "O_O_bonds": 0}, "structure_from_the_learned_potentials": {"cell_angstrom": [10.5, 10.5, 29.0], "elements": "Si O O O O O O Si O Si O O Si O Si Si O O O O O O O Si O Si Si Si O Si O O Si O Si O O O Si Si O O O O O O Si Si O O O O O O Si Si O O O O O Si Si O O O O Si O Si O Si Hf O O Hf O O Hf Hf Hf O O Hf O O Hf O O O O O O Hf Hf O O Hf O O O O O O O O Hf O O Hf O O Hf Hf O O Hf O O O O O O Hf O Hf O O O Hf O O O Hf Hf Hf Hf O O O O O Hf Hf Pr Pr Zr Pr O O Pr O O O O Pr O O Zr O O O O O Pr", "tags": "111010101010111010011001010101100011111010010110000111001101001101000001211112221112221121212212111211121112221221221211222121111212212121212222111111111111111111111", "positions_angstrom": [[6.311, 3.914, 12.569], [2.307, 0.054, 10.868], [2.869, 4.111, 14.877], [4.388, 4.452, 5.987], [1.699, 8.285, 12.102], [7.135, 4.186, 5.92], [1.486, 2.643, 12.188], [8.097, 5.47, 6.296], [5.316, 4.565, 11.458], [2.338, 1.19, 5.731], [6.478, 1.253, 9.728], [5.652, 2.505, 7.364], [5.172, 8.029, 9.514], [7.602, 6.28, 10.052], [8.921, 3.718, 11.333], [0.326, 8.301, 8.356], [6.646, 8.559, 9.994], [5.387, 7.601, 7.965], [7.51, 8.94, 6.898], [7.199, 8.564, 14.001], [3.56, 5.889, 12.723], [2.685, 3.723, 7.699], [7.8, 0.941, 7.489], [1.34, 3.643, 10.936], [9.202, 10.196, 5.343], [6.305, 0.986, 11.31], [0.176, 9.542, 5.674], [3.276, 5.616, 14.29], [9.549, 5.746, 5.595], [3.718, 0.267, 10.196], [8.551, 8.214, 11.741], [5.148, 8.707, 5.703], [6.307, 1.23, 8.136], [0.181, 9.492, 7.288], [1.258, 9.318, 10.959], [5.99, 3.886, 14.142], [9.343, 8.152, 9.176], [4.45, 6.776, 10.327], [7.437, 5.013, 9.058], [5.132, 10.328, 5.959], [7.889, 4.426, 12.448], [1.743, 5.409, 5.759], [5.978, 4.854, 8.201], [2.658, 4.638, 10.693], [0.517, 6.892, 7.566], [3.547, 1.59, 9.247], [3.969, 5.485, 11.227], [0.481, 6.482, 5.992], [0.49, 7.967, 5.206], [2.345, 2.781, 5.274], [3.814, 0.568, 5.414], [4.209, 9.334, 9.625], [1.382, 8.57, 9.51], [10.38, 4.432, 11.064], [2.765, 4.144, 6.129], [6.256, 7.944, 6.634], [7.984, 3.75, 9.957], [6.369, 2.31, 12.225], [8.501, 5.274, 7.871], [4.711, 0.6, 11.473], [6.557, 0.323, 5.296], [7.849, 10.387, 6.227], [8.101, 9.32, 12.9], [10.453, 10.177, 11.319], [1.267, 0.123, 5.102], [1.182, 2.753, 9.548], [5.297, 0.058, 7.585], [2.272, 2.344, 8.445], [1.971, 1.234, 7.315], [5.749, 4.013, 6.81], [7.004, 6.656, 6.016], [8.117, 7.836, 10.22], [9.872, 2.355, 23.463], [1.625, 0.623, 20.222], [9.234, 10.23, 13.681], [9.982, 5.725, 20.001], [0.83, 8.73, 15.374], [3.474, 4.104, 23.89], [2.031, 7.602, 22.368], [4.622, 5.852, 23.456], [4.897, 2.652, 19.965], [3.155, 1.528, 16.175], [5.984, 6.342, 17.602], [9.87, 5.854, 23.471], [5.872, 5.853, 21.871], [5.914, 0.602, 23.837], [1.102, 2.522, 19.581], [2.1, 6.668, 14.591], [8.722, 7.605, 23.898], [7.021, 7.744, 20.204], [8.726, 0.611, 23.898], [7.0, 10.214, 19.411], [8.723, 4.103, 23.893], [4.621, 9.35, 23.462], [0.808, 9.24, 19.738], [0.622, 9.348, 21.886], [4.396, 0.592, 20.03], [0.209, 1.055, 12.762], [3.147, 2.475, 18.892], [0.665, 4.106, 23.836], [9.777, 7.737, 20.12], [6.033, 2.394, 18.385], [9.681, 10.132, 18.974], [3.15, 9.351, 22.074], [9.646, 7.972, 17.375], [4.815, 9.958, 17.749], [2.882, 5.974, 19.351], [8.401, 2.356, 22.074], [0.666, 0.604, 23.836], [7.287, 7.604, 22.364], [1.926, 4.224, 20.314], [3.474, 7.602, 23.888], [9.873, 9.354, 23.473], [6.17, 5.991, 19.534], [8.4, 9.356, 22.087], [3.146, 5.853, 22.073], [8.414, 8.613, 18.816], [0.628, 2.353, 21.88], [6.88, 3.952, 20.213], [9.816, 3.546, 19.498], [0.62, 5.857, 21.884], [3.152, 2.351, 22.079], [5.915, 4.109, 23.836], [8.009, 3.477, 18.476], [3.474, 0.6, 23.892], [5.275, 9.299, 19.808], [0.98, 1.922, 17.632], [0.85, 5.914, 18.714], [4.519, 7.373, 19.659], [7.288, 0.606, 22.37], [1.797, 9.625, 18.004], [8.399, 5.856, 22.083], [5.914, 7.599, 23.832], [1.32, 2.876, 15.831], [7.285, 4.106, 22.364], [3.1, 0.622, 17.975], [4.621, 2.353, 23.469], [8.264, 5.621, 18.977], [5.875, 2.359, 21.886], [3.035, 5.775, 17.439], [0.664, 7.605, 23.846], [5.875, 9.349, 21.879], [2.036, 4.102, 22.363], [2.037, 0.602, 22.365], [4.938, 4.475, 16.634], [10.04, 10.173, 16.403], [2.201, 8.728, 13.986], [0.695, 6.515, 16.48], [0.017, 4.274, 16.046], [4.619, 6.113, 15.065], [5.833, 8.059, 15.667], [7.561, 9.369, 16.975], [6.252, 1.221, 15.498], [2.007, 7.657, 20.291], [8.41, 1.745, 17.305], [8.13, 2.872, 15.006], [1.95, 0.249, 13.642], [7.19, 10.396, 12.033], [6.671, 0.622, 17.351], [4.525, 4.658, 19.537], [4.077, 9.28, 14.576], [7.404, 4.13, 16.72], [9.226, 2.293, 12.031], [0.015, 1.809, 14.816], [4.202, 1.035, 14.117]]}, "structure_after_r2SCAN": {"cell_angstrom": [10.5, 10.5, 29.0], "elements": "Si O O O O O O Si O Si O O Si O Si Si O O O O O O O Si O Si Si Si O Si O O Si O Si O O O Si Si O O O O O O Si Si O O O O O O Si Si O O O O O Si Si O O O O Si O Si O Si Hf O O Hf O O Hf Hf Hf O O Hf O O Hf O O O O O O Hf Hf O O Hf O O O O O O O O Hf O O Hf O O Hf Hf O O Hf O O O O O O Hf O Hf O O O Hf O O O Hf Hf Hf Hf O O O O O Hf Hf Pr Pr Zr Pr O O Pr O O O O Pr O O Zr O O O O O Pr", "tags": "111010101010111010011001010101100011111010010110000111001101001101000001211112221112221121212212111211121112221221221211222121111212212121212222111111111111111111111", "positions_angstrom": [[6.124, 4.076, 12.434], [2.267, 0.162, 10.821], [2.64, 4.472, 14.679], [4.388, 4.452, 5.987], [1.49, 8.533, 12.122], [7.135, 4.186, 5.92], [1.364, 2.836, 12.135], [8.097, 5.47, 6.296], [5.137, 4.651, 11.291], [2.338, 1.19, 5.731], [6.445, 1.287, 9.726], [5.652, 2.505, 7.364], [5.14, 8.103, 9.476], [7.58, 6.329, 10.026], [8.79, 3.846, 11.275], [0.326, 8.301, 8.356], [6.619, 8.609, 9.968], [5.387, 7.601, 7.965], [7.51, 8.94, 6.898], [7.198, 8.601, 13.894], [3.314, 6.049, 12.49], [2.685, 3.723, 7.699], [7.8, 0.941, 7.489], [1.216, 3.751, 10.815], [9.202, 10.196, 5.343], [6.25, 1.087, 11.31], [0.176, 9.542, 5.674], [3.005, 5.961, 14.054], [9.549, 5.746, 5.595], [3.696, 0.332, 10.186], [8.556, 8.313, 11.664], [5.148, 8.707, 5.703], [6.307, 1.23, 8.136], [0.181, 9.492, 7.288], [1.149, 9.488, 10.892], [5.69, 4.154, 13.968], [9.325, 8.161, 9.13], [4.347, 6.871, 10.213], [7.403, 5.066, 9.03], [5.132, 10.328, 5.959], [7.725, 4.572, 12.371], [1.743, 5.409, 5.759], [5.978, 4.854, 8.201], [2.514, 4.735, 10.497], [0.517, 6.892, 7.566], [3.561, 1.659, 9.245], [3.804, 5.587, 11.051], [0.481, 6.482, 5.992], [0.49, 7.967, 5.206], [2.345, 2.781, 5.274], [3.814, 0.568, 5.414], [4.193, 9.414, 9.607], [1.355, 8.63, 9.514], [10.244, 4.532, 10.936], [2.765, 4.144, 6.129], [6.256, 7.944, 6.634], [7.858, 3.783, 9.927], [6.224, 2.45, 12.18], [8.501, 5.274, 7.871], [4.661, 0.673, 11.48], [6.557, 0.323, 5.296], [7.849, 10.387, 6.227], [8.072, 9.394, 12.818], [10.357, 10.417, 11.119], [1.267, 0.123, 5.102], [1.122, 2.752, 9.5], [5.297, 0.058, 7.585], [2.272, 2.344, 8.445], [1.971, 1.234, 7.315], [5.749, 4.013, 6.81], [7.004, 6.656, 6.016], [8.095, 7.89, 10.167], [9.429, 2.982, 23.174], [1.208, 1.242, 19.947], [9.232, 10.278, 13.581], [9.645, 6.307, 19.701], [0.8, 9.083, 15.379], [3.031, 4.731, 23.6], [1.589, 8.23, 22.078], [4.18, 6.479, 23.166], [4.524, 3.263, 19.666], [2.93, 2.073, 15.955], [5.598, 6.819, 17.343], [9.427, 6.481, 23.182], [5.429, 6.48, 21.581], [5.471, 1.229, 23.548], [0.736, 3.127, 19.263], [1.804, 6.978, 14.323], [8.28, 8.233, 23.609], [6.595, 8.343, 19.917], [8.283, 1.238, 23.608], [6.655, 10.788, 19.151], [8.28, 4.73, 23.604], [4.178, 9.977, 23.172], [0.424, 9.834, 19.462], [0.179, 9.975, 21.597], [4.011, 1.2, 19.719], [0.052, 1.219, 12.638], [2.766, 3.11, 18.63], [0.222, 4.733, 23.546], [9.396, 8.318, 19.845], [5.626, 2.999, 18.047], [9.323, 10.611, 18.56], [2.707, 9.978, 21.784], [9.198, 8.368, 17.028], [4.482, 10.524, 17.505], [2.498, 6.572, 19.012], [7.958, 2.983, 21.784], [0.223, 1.232, 23.547], [6.844, 8.232, 22.075], [1.456, 4.88, 20.017], [3.031, 8.23, 23.599], [9.43, 9.981, 23.184], [5.769, 6.568, 19.262], [7.957, 9.984, 21.797], [2.703, 6.48, 21.783], [8.052, 9.09, 18.492], [0.186, 2.98, 21.591], [6.465, 4.532, 19.924], [9.462, 4.152, 19.135], [0.177, 6.484, 21.595], [2.71, 2.979, 21.79], [5.472, 4.736, 23.547], [7.631, 4.073, 18.192], [3.032, 1.228, 23.603], [4.911, 9.882, 19.495], [0.687, 2.439, 17.345], [0.464, 6.579, 18.378], [4.121, 7.966, 19.314], [6.845, 1.233, 22.08], [1.48, 10.206, 17.79], [7.956, 6.483, 21.794], [5.471, 8.226, 23.543], [1.039, 3.246, 15.509], [6.842, 4.733, 22.075], [2.77, 1.203, 17.769], [4.178, 2.98, 23.179], [7.876, 6.227, 18.758], [5.432, 2.986, 21.596], [2.639, 6.196, 17.13], [0.221, 8.232, 23.556], [5.432, 9.976, 21.59], [1.593, 4.729, 22.074], [1.594, 1.229, 22.076], [4.605, 4.879, 16.357], [9.776, 10.535, 16.122], [2.102, 9.078, 13.941], [0.295, 6.882, 16.126], [-0.323, 4.626, 15.597], [4.34, 6.53, 14.79], [5.634, 8.423, 15.458], [7.183, 9.884, 16.708], [6.024, 1.679, 15.242], [1.601, 8.252, 20.016], [8.073, 2.326, 17.099], [7.965, 3.355, 14.842], [1.767, 0.566, 13.578], [7.165, 10.521, 12.019], [6.361, 1.164, 17.108], [4.106, 5.251, 19.314], [3.995, 9.701, 14.391], [7.118, 4.738, 16.444], [9.058, 2.444, 11.998], [-0.298, 2.078, 14.633], [4.026, 1.481, 13.927]]}, "notes_on_the_results": {"known_limit": "Where our DFT code holds a lanthanide's 4f shell in the core, it uses pslibrary's PAW files with an added f projector. That projector was set by agreement with VASP, so a repeat in VASP isn't wholly independent. "}, "run_times": ["melt and quench of 2 cells with the learned potential PET-MAD, 64 runs (165 atoms): 2,134 to 5,197 s each on 4 vCPUs (AMD EPYC, Intel Xeon).", "r²SCAN relaxation in our DFT code, 128 runs (165 atoms): 143 to 984 s each on 16 vCPUs (AMD EPYC, Intel Xeon).", "HSE06 single point in our DFT code, 4 runs (165 atoms): 661 to 1,002 s each on 16 vCPUs (AMD EPYC, Intel Xeon)."]}